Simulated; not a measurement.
{"formula": "V4Al3", "space_group": "I4/mmm", "property": "magnetic ground state among collinear orders", "method": {"name": "r²SCAN", "program": "dft", "known_error": "On metals of V to Ni other than oxides and halides in our tests, it told rightly whether a magnet has a net moment or is an antiferromagnet in 82 of 96, made strong magnets' net moments 14% too large on average, and gave moments to 13 of 22 that have no magnetic order. Its competing phases and elements may have used any of our builds. Put on one zero, their energies agreed within 0.13 meV per atom in nine of ten, but about one magnetic run in fifty ended in another state."}, "structure": {"cell": {"a": 3.131, "c": 20.259}, "sites": [["V", "4e", 0, 0, 0.1346], ["V", "4e", 0, 0, 0.4208], ["Al", "2a", 0, 0, 0], ["Al", "4e", 0, 0, 0.2889]], "relaxed_in": "r²SCAN", "starting_structure": "a calculated one from the Alexandria database"}, "values": {"magnetic_order": "none", "kind_of_order_is_decided_in_this_method": true, "net_moment_μB_per_formula_unit": 0.0}, "ground_state": {"method": "r²SCAN", "program": "dft", "energy_above_hull_meV_per_atom": 93}, "notes_on_the_results": {"notes": ["No lower state came from starting with parallel or opposed spins."]}}